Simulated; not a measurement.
{"reaction": "Ag(iPr-fmd) → Ag + iPr-fmd", "what": "Loss of iPr-fmd from (N,N'-diisopropylformamidinato)silver as a radical, in the gas", "ligands": {"iPr-fmd": "N,N'-diisopropylformamidinato"}, "about": "Each species is calculated as one uncharged molecule in vacuum, in its lowest form found, whatever its form in a real solid, liquid or vapour. Molecules are chosen to fill series, and some have never been made.", "series": ["Loss of iPr-fmd from M(iPr-fmd) as a radical, in the gas", "Loss of X from AgX as a radical, in the gas"], "method": {"program": "The DFT code, in Gaussian basis sets, with all electrons and scalar relativity (X2C).", "structures": "Shapes, conformers and spins were searched with the learned potential OrbMol-v2. The lowest few of each spin were then relaxed in PBE0-D3(BJ), which also gave the harmonic vibrations. That used x2c-TZVPPall on C and H, and the energies' basis on other atoms.", "energies": "Single points on those structures, each with a search for lower electronic states, in x2c-TZVPPall (quadruple zeta from K on) with added diffuse functions, and with no counterpoise correction. Open shells are unrestricted, and so is a singlet where that lowers it. Each species has the spin that is lowest in ωB97M-V, which is the main method. ωB97M(2) is a double hybrid. Its second-order term can fail badly for a partly filled d shell, above all in the first row.", "CCSD(T)": "On restricted Hartree–Fock orbitals, in x2c-TZVPPall, plus MP2's change on going to x2c-QZVPPall with added diffuse functions. Hf to Hg instead have cc-pwCVTZ-PP and cc-pwCVQZ-PP, with core potentials. The valence is correlated, with any shells just under it, and the rest is frozen. It isn't extrapolated to a complete basis.", "thermal_terms": "An ideal gas at 1 bar, of rigid rotors with PBE0-D3(BJ)'s unscaled harmonic vibrations. The entropy of modes under about 100 cm⁻¹ is damped by Grimme's formula. Only one conformer counts, so entropies and free energies of floppy molecules are rough. All the methods share these terms, and the spin–orbit shift.", "charges_and_bond_orders": "Intrinsic charges and spin populations come from the DFT code's own form of intrinsic atomic orbitals, and bond orders are Wiberg–Mayer indices in similar orbitals.", "spin_orbit_coupling": "Its shift is that of self-consistent two-component PBE0, in a triple-zeta basis with spin–orbit core potentials on heavy atoms. A light degenerate radical has its first-order lowering instead, and a free F, Cl or Br atom has its hydride's shift plus that lowering (an atom's from the DFT code's built-in PBE atom)."}, "check_against_measurements": "This reaction counts as unchecked, as the check had too few cases like it. On 30 measured transition metals' bond enthalpies (nearly all to F, Cl or methyl, and none of them to Zr or Hf), ωB97M-V is off by a mean of 18 kJ/mol (4.8%), and passes the marks that were set beforehand.", "check_of_the_search": "Of 139 random reactions that were searched again, with 2.5 times the effort and other random starts, 0 of 263 species and 2 of 32 saddles came out over 4 kJ/mol lower. The largest fall in a barrier was 41 kJ/mol (13%). The reaction enthalpies moved by a mean of 0.1 kJ/mol (0.04%). That leaves out 1 whose repeat hadn't ended.", "products_less_reactants": {"enthalpy_at_298_K_kJ_per_mol": {"ωB97M-V": 213.2, "PBE0-D3(BJ)": 186.9, "r²SCAN-D4": 189.2, "ωB97M(2)": 212.4, "CCSD(T)": 209.6}, "agreement": "The 5 values agree on its sign. They span 26 kJ/mol, or 12% of ωB97M-V's.", "its_parts_kJ_per_mol": {"ωB97M-V electronic energy": 215.1, "spin–orbit shift": 0.7, "PBE0-D3(BJ) zero-point energy": -3.6, "heating to 298 K": 1.1}, "PBE0-D3(BJ)_entropy_at_298_K_J_per_mol_K": 140, "ωB97M-V_Gibbs_energy_at_1_bar_kJ_per_mol": {"298 K": 171, "500 K": 141, "700 K": 111}, "D3(BJ)_dispersion's_part_of_PBE0's_value_kJ_per_mol": 10.5}, "the_broken_bond_in_PBE0-D3(BJ)": {"ligand": "iPr-fmd", "binds": "by 2 of its 2 possible donor atoms", "distances_Å": {"Ag–N": [2.267, 2.267]}, "sum_of_those_bonds'_orders": 0.63, "ligand's_intrinsic_charge_e": -0.61, "ligand's_Bader_charge_e": -0.56, "electronic_energy_to_part_the_unrelaxed_fragments_kJ_per_mol": 200, "their_relaxation_afterwards_kJ_per_mol": {"the rest": 0, "the ligand": -13}}, "ceilings_on_the_rate": {"method": "A rough ceiling, as no path was searched: the equilibrium constant, times the rate at which the two products would rejoin if every collision of hard spheres 5 Å across did so, and at most kT/h. A barrier to rejoining, a change of spin or the need to line up makes the real rate lower, perhaps by powers of ten. It's the forward rate alone, in the high-pressure limit, so a small molecule at a reactor's pressure can be far slower, and a surface far faster. The rates aren't checked against measurements, and an error of 10 kJ/mol changes one 8-fold at 300 °C. The methods share their entropies, whose error can be tenfold too, and isn't in the spread.", "200 °C": {"log10_of_the_rate_per_s": {"ωB97M-V": -6.3, "PBE0-D3(BJ)": -3.4, "r²SCAN-D4": -3.7, "ωB97M(2)": -6.2, "CCSD(T)": -5.9}, "spread_across_methods_in_powers_of_ten": 2.9, "in_ωB97M-V": {"set_by": "the products' parting", "ΔH_kJ_per_mol": 213, "log10_of_the_prefactor_of_exp(−ΔH/RT)_per_s": 17.2}}, "300 °C": {"log10_of_the_rate_per_s": {"ωB97M-V": -2.2, "PBE0-D3(BJ)": 0.2, "r²SCAN-D4": 0.0, "ωB97M(2)": -2.1, "CCSD(T)": -1.9}, "spread_across_methods_in_powers_of_ten": 2.4, "in_ωB97M-V": {"set_by": "the products' parting", "ΔH_kJ_per_mol": 213, "log10_of_the_prefactor_of_exp(−ΔH/RT)_per_s": 17.2}}, "400 °C": {"log10_of_the_rate_per_s": {"ωB97M-V": 0.7, "PBE0-D3(BJ)": 2.8, "r²SCAN-D4": 2.6, "ωB97M(2)": 0.8, "CCSD(T)": 1.0}, "spread_across_methods_in_powers_of_ten": 2.0, "in_ωB97M-V": {"set_by": "the products' parting", "ΔH_kJ_per_mol": 213, "log10_of_the_prefactor_of_exp(−ΔH/RT)_per_s": 17.2}}}, "species": [{"species": "Ag(iPr-fmd)", "name": "(N,N'-diisopropylformamidinato)silver", "formula": "C7H15AgN2", "spin": "singlet", "spins_tried": ["singlet", "triplet"], "starts_relaxed": {"by the learned potential": 42, "by DFT, until clearly higher": 2}, "in_PBE0-D3(BJ)": {"bonds_to_the_centre": [{"ligand": "iPr-fmd", "count": 1, "binds": "by 2 of its 2 possible donor atoms", "distances_Å": {"Ag–N": [2.267, 2.267]}, "sum_of_those_bonds'_orders": 0.63, "ligand's_intrinsic_charge_e": -0.61}], "angles_degrees": {"N–Ag–N": [60]}, "centre's_charge_e": {"intrinsic": 0.61, "Bader": 0.56}, "dipole_moment_D": 1.56, "highest_filled_level_eV": -5.28, "orbital_gap_eV": 3.18, "zero_point_energy_kJ_per_mol": 563.6, "entropy_at_298_K_J_per_mol_K": 474, "strongest_harmonic_infrared_bands_[cm⁻¹,km/mol]": [[1364, 166], [1626, 980], [3038, 114], [3115, 144], [3127, 124]], "atoms_Å": "Ag 0.000 0.000 0.000; C -1.009 3.875 0.995; C 0.067 3.572 -0.038; C -0.444 3.843 -1.447; N 0.508 2.207 0.085; C 1.759 1.906 0.327; N 2.133 0.653 0.406; C 3.493 0.285 0.697; C 4.060 -0.572 -0.425; C 3.575 -0.447 2.030; H -1.361 4.906 0.913; H -1.863 3.209 0.846; H -0.630 3.715 2.005; H 0.919 4.243 0.150; H -0.789 4.874 -1.555; H 0.340 3.658 -2.183; H -1.281 3.176 -1.672; H 2.499 2.708 0.465; H 4.105 1.197 0.772; H 5.092 -0.868 -0.220; H 3.461 -1.480 -0.537; H 4.034 -0.034 -1.374; H 2.961 -1.351 1.995; H 3.201 0.182 2.839; H 4.602 -0.740 2.262"}}, {"species": "Ag", "name": "silver atom", "formula": "Ag", "spin": "doublet", "⟨S²⟩_in_ωB97M-V": 0.75, "in_PBE0-D3(BJ)": {"centre's_intrinsic_spin_population": 1.0, "dipole_moment_D": 0.0, "highest_filled_level_eV": -5.29, "orbital_gap_eV": 2.48, "zero_point_energy_kJ_per_mol": 0.0, "entropy_at_298_K_J_per_mol_K": 173, "atoms_Å": "Ag 0.000 0.000 0.000"}}, {"species": "iPr-fmd", "name": "the neutral radical of the N,N'-diisopropylformamidinato ligand", "formula": "C7H15N2", "smiles": "CC(C)[N]C=NC(C)C", "spin": "doublet", "⟨S²⟩_in_ωB97M-V": 0.785}], "run_times": ["search over shapes, conformers and spins, with the learned potential OrbMol-v2, 2 runs (24 to 25 atoms): 85 to 211 s each on 4 vCPUs (AMD EPYC).", "PBE0-D3(BJ) relaxations and vibrations, in the DFT code (25 atoms): 414 s on 16 vCPUs (AMD EPYC).", "single points in four functionals, with PBE0's charges and bond orders, in the DFT code (25 atoms): 253 s on 16 vCPUs (AMD EPYC).", "PBE0-D3(BJ) relaxations and vibrations, in the DFT code (1 atoms): 11 s on 4 vCPUs (AMD EPYC).", "single points in four functionals, with PBE0's charges and bond orders, in the DFT code (1 atoms): 19 s on 4 vCPUs (AMD EPYC).", "PBE0-D3(BJ) relaxations and vibrations, in the DFT code (24 atoms): 159 s on 8 vCPUs (AMD EPYC).", "single points in four functionals, with PBE0's charges and bond orders, in the DFT code (24 atoms): 88 s on 8 vCPUs (AMD EPYC).", "PBE0 single points without and with spin–orbit coupling, in the DFT code, 2 runs (24 to 25 atoms): 29 to 175 s each on 8 vCPUs (AMD EPYC).", "CCSD(T) in a triple-zeta basis, and MP2 in a quadruple-zeta one, in the DFT code, 2 runs (24 to 25 atoms): 36 to 64 s each on one H200.", "PBE0 single points without and with spin–orbit coupling, in the DFT code (1 atoms): 4 s on 4 vCPUs (AMD EPYC).", "CCSD(T) in a triple-zeta basis, and MP2 in a quadruple-zeta one, in the DFT code (1 atoms): 6 s on 4 vCPUs (AMD EPYC).", "PBE0-D3(BJ) single points of the two unrelaxed fragments, in the DFT code (24 atoms): 15 s on 8 vCPUs (AMD EPYC)."]}